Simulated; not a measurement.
{"formula": "C24H20N2O10Pb2", "space_group": "P-1", "property": "band gap under pressure", "method": {"name": "r²SCAN+rVV10, from cells of slightly less and more volume with the shape and atoms relaxed, at 0 K", "program": "dft", "known_error": "In our tests of r²SCAN on nine mostly stiff crystals without moments, the gap's dE/d ln V was on average 1.0 eV from the measured one and its dE/dP 7 meV per GPa, though a soft crystal's error per GPa can be many times that."}, "notes": ["Its molecules, chains or layers are only weakly bound to one another, so the modulus, and any slope per GPa, is rough.", "The slopes leave out spin–orbit coupling, which can change them.", "The remaining notes are on the crystal's structure and ground state.", "The gap in r²SCAN+rVV10 is typically 20 to 30% too narrow, by our tests.", "With spin–orbit coupling a gap in r²SCAN+rVV10 is usually too narrow, so it needn't be nearer the real one than the gap without."], "caution": "Some of these results are doubtful; see the notes after them.", "structure": {"cell": {"a": 7.159, "b": 8.934, "c": 9.684, "alpha": 77.67, "beta": 71.75, "gamma": 85.48}, "sites": [["N", "2i", 0.2191, 0.4541, 0.055], ["H", "2i", 0.0694, 0.1078, 0.0777], ["H", "2i", 0.1942, 0.5114, 0.4304], ["H", "2i", 0.248, 0.8182, 0.0797], ["H", "2i", 0.2654, 0.2161, 0.9425], ["H", "2i", 0.317, 0.7439, 0.9145], ["H", "2i", 0.2919, 0.1206, 0.1152], ["H", "2i", 0.28, 0.8303, 0.3252], ["H", "2i", 0.4453, 0.6833, 0.0441], ["H", "2i", 0.4825, 0.5291, 0.7529], ["H", "2i", 0.5064, 0.8538, 0.2976], ["Pb", "2i", 0.2528, 0.1152, 0.4638], ["C", "2i", 0.0102, 0.4065, 0.7788], ["C", "2i", 0.0603, 0.6731, 0.7614], ["C", "2i", 0.0697, 0.2694, 0.7071], ["C", "2i", 0.1146, 0.327, 0.1209], ["C", "2i", 0.129, 0.5357, 0.7159], ["C", "2i", 0.1553, 0.8209, 0.6735], ["C", "2i", 0.1645, 0.5836, 0.107], ["C", "2i", 0.189, 0.185, 0.0607], ["C", "2i", 0.2994, 0.7161, 0.0334], ["C", "2i", 0.3198, 0.523, 0.6021], ["C", "2i", 0.3284, 0.5047, 0.4608], ["C", "2i", 0.4918, 0.518, 0.6414], ["O", "2i", 0.0338, 0.7566, 0.3701], ["O", "2i", 0.0416, 0.9165, 0.6175], ["O", "2i", 0.225, 0.1949, 0.7116], ["O", "2i", 0.3299, 0.8518, 0.6511], ["O", "2i", 0.3801, 0.9063, 0.3074]], "relaxed_in": "r²SCAN+rVV10", "starting_structure": "a measured one from the Crystallography Open Database"}, "values": {"gap_slope_with_pressure_meV_per_GPa": -40.2, "gap_slope_with_log_volume_eV": 0.66, "least_direct_gap_slope_with_log_volume_eV": 0.33, "hydrostatic_bulk_modulus_GPa": 16.4}, "ground_state": {"method": "r²SCAN+rVV10", "program": "dft", "energy_above_hull_meV_per_atom": 161, "band_gap_eV": 3.7, "band_gap_with_spin_orbit_eV": 3.59, "magnetic_order": "none"}, "notes_on_the_results": {"notes": ["With 2% less and more volume (steps of 0.02 in ln V), and the shape and atoms relaxed, the pressure changes by +0.35 and −0.30 GPa, which is a bulk modulus of 16.4 GPa. Each 1% of volume changes a by 0.09%, b by 0.33% and c by 0.48%, and the angles too.", "The r²SCAN+rVV10 gap changes by −11 meV when squeezed and by +15 meV when stretched, so dE/d ln V is 0.66 eV and dE/dP is −40.2 meV per GPa.", "The least direct gap changes by −7 meV when squeezed and by +6 meV when stretched, so its dE/d ln V is 0.33 eV and its dE/dP is −20.0 meV per GPa.", "A slope of under 1 eV in the volume is within the method's error, so even its sign is unsure.", "The remaining notes are on the crystal's structure and ground state.", "Its volume ends 5% smaller than in the measured structure from which it began. The calculation leaves out thermal and zero-point expansion."]}, "run_times": {"this_property": ["r²SCAN+rVV10 relaxation in a fixed cell, 11 runs (58 atoms, 84 k-points): from 36 s (1 step) to 2.3 min (11 steps) on 16 vCPUs (AMD EPYC), summing to 17 min.", "r²SCAN+rVV10 single point with band energies, 3 runs (58 atoms, 18 k-points, bands at 66 k-points): 20 to 25 s each on 16 vCPUs (AMD EPYC), summing to 65 s.", "Together these used 4.9 vCPU-hours."]}}